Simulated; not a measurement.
{"formula": "Na2Mg(SO3)2·2H2O", "space_group": "P-1", "property": "one free layer's structure and bands, and the energy to peel it off the crystal", "method": {"name": "r²SCAN+rVV10, with HSE06 for the gap that is marked so", "program": "dft", "known_error": "In our tests its exfoliation energies lay within the wide scatter of measurements for three crystals and 35% under the one measurement for a fourth, the gaps of 11 monolayers were on average a fifth narrower than tunnelling spectra give on a substrate (which itself narrows them), and the ionisation energies of three dichalcogenides were within 0.15 eV of the usual values on a substrate, so that with the narrow gaps their affinities came out 0.4 to 0.6 eV too large, while wide-gap BN's ionisation energy was 1.5 eV too small. Those tests were all without HSE06."}, "notes": ["The layers touch through hydrogen atoms and may be held by hydrogen bonds, which hold none of the crystals in our tests.", "Here k is in the reciprocal vectors of the layer's cell.", "The layer's values leave out spin–orbit coupling.", "The shortest contact between the crystal's layers is H–O.", "The layer was relaxed with about 14 Å of vacuum between its images, keeping its symmetry, and wasn't tested for distortions or unstable vibrations. Its cell is converged to about 0.3% by its stress, with any steps made between relaxations in fixed cells.", "The space group and the ground state are the bulk crystal's, as are the sizes of the errors in the later notes, though their warnings about the method hold for the layer too.", "The remaining notes are on the crystal's structure and ground state.", "The gap in r²SCAN+rVV10 is typically 20 to 30% too narrow, by our tests."], "caution": "Some of these results are doubtful; see the notes after them.", "structure": {"free_layer": {"layer_group_in_its_standard_setting": "p-1", "cell": {"a": 5.145, "b": 5.761, "gamma": 107.25}, "columns": ["element", "x", "y", "height_Å"], "atoms": [["Na", 0.2742, 0.0768, -1.183], ["Na", 0.7258, 0.9232, 1.183], ["Mg", 0.0, 0.5, 0.0], ["H", 0.0212, 0.4154, -2.611], ["H", 0.8235, 0.1663, -2.07], ["H", 0.1765, 0.8337, 2.07], ["H", 0.9788, 0.5846, 2.611], ["S", 0.5764, 0.7073, -1.59], ["S", 0.4236, 0.2927, 1.59], ["O", 0.5867, 0.9342, -2.392], ["O", 0.9855, 0.3111, -1.839], ["O", 0.8579, 0.7643, -0.909], ["O", 0.3845, 0.7154, -0.407], ["O", 0.6155, 0.2846, 0.407], ["O", 0.1421, 0.2357, 0.909], ["O", 0.0145, 0.6889, 1.839], ["O", 0.4133, 0.0658, 2.392]], "relaxed_in": "r²SCAN+rVV10"}, "bulk_crystal": {"cell": {"a": 5.164, "b": 5.786, "c": 7.448, "alpha": 103.07, "beta": 109.42, "gamma": 106.35}, "sites": [["Na", "2i", 0.1571, 0.4933, 0.8228], ["Mg", "1a", 0, 0, 0], ["H", "2i", 0.2295, 0.2624, 0.3961], ["H", "2i", 0.3562, 0.4585, 0.2999], ["S", "2i", 0.424, 0.0962, 0.7572], ["O", "2i", 0.1792, 0.307, 0.2719], ["O", "2i", 0.2333, 0.7986, 0.14], ["O", "2i", 0.3434, 0.185, 0.9359], ["O", "2i", 0.3553, 0.2723, 0.6376]], "relaxed_in": "r²SCAN+rVV10", "starting_structure": "a calculated one from the Materials Project"}}, "values": {"exfoliation_energy_meV_per_Å2": 32.8, "exfoliation_energy_meV_per_atom": 55, "layer_band_gap_eV": 5.05, "layer_gap_is_direct": null, "layer_least_direct_gap_eV": 5.09, "layer_least_direct_gap_at": "Γ", "layer_band_gap_hse06_eV": 5.63, "layer_ionisation_energy_eV": 5.8, "layer_electron_affinity_eV": 0.74, "layer_magnetic_order": "none", "layer_thickness_between_outermost_nuclei_Å": 5.22, "layer_strain_when_freed_percent": {"least": -1.4, "greatest": 0.2}, "layer_spacing_in_the_crystal_Å": 6.57, "shortest_contact_between_layers_Å": 1.68}, "ground_state": {"method": "r²SCAN+rVV10", "program": "dft", "energy_above_hull_meV_per_atom": 55, "magnetic_order": "none"}, "notes_on_the_results": {"notes": ["The layer's gap comes out indirect, with its valence top at a point near k = (0.19, 0.22) and its conduction bottom at Γ, but by under 0.1 eV, too little for the method to settle.", "In HSE06, by the DFT code, at the same positions and without spin–orbit coupling, the layer's gap is 5.63 eV, direct or nearly so. The crystal's gap in HSE06 is 6.64 eV.", "The lowest empty level lies so near the vacuum's that it may be a diffuse state, which spreads out from the layer's faces. Its depth, and so the gap and the affinity, can depend much on the functional."]}, "run_times": {"this_property": ["r²SCAN+rVV10 single point, 7 runs (17 atoms, 100 k-points): 4 to 8 s each on 16 vCPUs (AMD EPYC), summing to 45 s.", "r²SCAN+rVV10 single point, 2 runs (17 atoms, 20 k-points, cell with vacuum): 10 to 13 s each on 4 vCPUs (AMD EPYC).", "r²SCAN+rVV10 relaxation in a fixed cell, 8 runs (17 atoms): from 9 s (20 k-points, cell with vacuum, 5 steps) to 17 s (100 k-points, 10 steps) on 16 vCPUs, summing to 97 s.", "r²SCAN+rVV10 single point with band energies, 2 runs (17 atoms, 20 k-points, cell with vacuum): 11 s (bands at 42 k-points) and 14 s (bands at 75 k-points) on 16 vCPUs (AMD EPYC).", "HSE06 single point with band energies (17 atoms, 16 k-points, bands at 2 k-points, cell with vacuum): 22 s on 32 vCPUs (AMD EPYC).", "HSE06 single point with band energies (17 atoms, 36 k-points, bands at 5 k-points): 15 s on 16 vCPUs (AMD EPYC).", "Together these used 62 vCPU-minutes."]}}